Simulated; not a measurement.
{"formula": "ErCuIn", "space_group": "P-62m", "property": "plasma frequency and Fermi velocity", "method": {"name": "r²SCAN", "program": "Our DFT code and BoltzTraP2 26.3.1", "known_error": "In our tests on 28 metals, its plasma frequencies missed the measured ones by 13% in the median and were mostly too high, most of all in the magnets Fe and FeSn, at 1.7 and 2.6 times the measured."}, "notes": ["BoltzTraP2 interpolated the bands from 108 irreducible k-points. The sums over the Fermi surface are at 300 K, without spin–orbit coupling. The plasma frequency is Drude's, unscreened. All electrons are taken to have one mean free path λ, which isn't calculated. Correlations that make electrons heavier are left out.", "The remaining notes are on the crystal's structure and ground state.", "Er is calculated as trivalent, with its 4f electrons held in the core, so their moment and levels are left out. Its PAW file is pslibrary's, regenerated with an added f projector that was set by agreement with VASP."], "structure": {"cell": {"a": 7.424, "c": 3.825}, "sites": [["Er", "3f", 0.4094, 0, 0], ["Cu", "1a", 0, 0, 0], ["Cu", "2d", "1/3", "2/3", 0.5], ["In", "3g", 0.7431, 0, 0.5]], "relaxed_in": "r²SCAN", "starting_structure": "a calculated one from the Materials Project"}, "values": {"plasma_frequency_eV": 3.79, "rms_fermi_velocity_1e5_m_per_s": 5.64, "resistivity_times_mean_free_path_1e-16_ohm_m2": 19.9, "lowest_plasma_frequency_eV": 2.51, "highest_plasma_frequency_eV": 5.52, "resistivity_times_mean_free_path_along_best_axis_1e-16_ohm_m2": 9.9, "resistivity_times_mean_free_path_along_worst_axis_1e-16_ohm_m2": 40.4}, "ground_state": {"method": "r²SCAN", "program": "our DFT code", "energy_above_hull_meV_per_atom": 0, "magnetic_order_without_4f_moments": "none"}, "notes_on_the_results": {"notes": ["The plasma frequency is 2.51 eV in the ab plane and 5.52 along c, with a root mean square of 3.79. On their own k-mesh, these sums have 0.35 states per eV and atom at the Fermi level.", "The resistivity times λ is 40.4 × 10⁻¹⁶ Ω m² in the ab plane and 9.90 along c, with a harmonic mean of 19.9."]}, "run_times": {"this_property": ["Our DFT code, r²SCAN single point with band energies, 2 runs (9 atoms, 270 k-points): 30 s (bands at 56 k-points) and 39 s (bands at 108 k-points) on 4 vCPUs (AMD EPYC).", "Our DFT code, r²SCAN single point with band energies (9 atoms, 270 k-points, bands at 320 k-points): 29 s on 16 vCPUs (Intel Xeon).", "BoltzTraP2, band interpolation and Boltzmann transport, 2 runs (9 atoms): 4 s (5 bands, 56 irreducible k-points) and 4 s (7 bands, 108 irreducible k-points) on 4 vCPUs (AMD EPYC).", "Together these used 13 vCPU-minutes."]}}